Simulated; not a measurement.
{"formula": "BiInSe3", "space_group": "Cmc2_1", "property": "orbital make-up of the electronic states", "method": {"name": "r²SCAN+rVV10, with Löwdin's projections of the states", "program": "our DFT code", "known_error": "In our tests on 61 crystals, our DFT code and VASP agreed within 0.05 eV on a centre and 1 point on a share nine times in ten, but another choice of orbitals often changes a share by 10 to 60% of itself, and typically moves a centre by 0.1 eV, or by 0.3 for an early metal's d and 0.7 for a metal's p."}, "notes": ["Our DFT code projects the states on free atoms' orbitals, made orthogonal by Löwdin's method, and our own script averages over energy, so counts and shares are approximate.", "A shell's centre is the mean energy of the middle 80% of its filled states, over all its element's atoms, and its marks are the means around their 10% and 90% points. Its count includes its share of the bonds, so a formally empty shell has one too.", "Energies are from the valence-band top, and states are counted down to −17 eV. A shell may have gaps between its marks, so its centre is a mean and needn't be a level. Weight in a distant band can pull a mark far out, and the centre too.", "The shares of the highest filled and the lowest empty state are means over any states that are degenerate with them. Those within 0.3 eV can differ, since a flatter band nearby can outweigh that state.", "The rest of the states lies in shells that aren't named, such as most elements' outer s, or in no orbital, as between the atoms.", "These states are calculated without spin–orbit coupling, which would split Bi 6p, In 5p and Se 4p.", "The remaining notes are on the crystal's structure and ground state.", "Without spin–orbit coupling, the gap in r²SCAN+rVV10 of a compound of Pb, Bi or Po can be far wider than the real one, as it is in PbTe and Bi₂Te₃.", "With spin–orbit coupling a gap in r²SCAN+rVV10 is usually too narrow, so it needn't be nearer the real one than the gap without."], "caution": "The crystal's structure or ground state is in some doubt; see the notes after the results.", "values": {"filled_shells": {"Bi 6s": {"electrons_per_atom": 1.9, "centre_eV": -10.09, "lower_mark_eV": -13.6, "upper_mark_eV": -3.1}, "Bi 6p": {"electrons_per_atom": 2.3, "centre_eV": null, "lower_mark_eV": null, "upper_mark_eV": -1.7}, "In 5s": {"electrons_per_atom": 1.0, "centre_eV": -5.67, "lower_mark_eV": -11.4, "upper_mark_eV": -3.4}, "In 5p": {"electrons_per_atom": 1.6, "centre_eV": null, "lower_mark_eV": null, "upper_mark_eV": -1.5}, "Se 4p": {"electrons_per_atom": 4.5, "centre_eV": -2.22, "lower_mark_eV": -4.9, "upper_mark_eV": -0.6}}, "shares_within_0.3_eV_of_the_valence_band_top_percent": {"Se 4p": 82, "Bi 6s": 11, "Bi 6p": 2, "In 5p": 2, "In 5s": 1, "the rest": 2}, "shares_within_0.3_eV_of_the_conduction_band_bottom_percent": {"Se 4p": 41, "In 5s": 34, "Bi 6p": 11, "In 5p": 4, "Bi 6s": 1, "the rest": 9}, "shares_of_the_highest_filled_state_percent": {"Se 4p": 83, "Bi 6s": 14, "Bi 6p": 1, "the rest": 2}, "shares_of_the_lowest_empty_state_percent": {"Se 4p": 36, "In 5s": 34, "Bi 6p": 14, "In 5p": 5, "the rest": 12}}, "structure": {"cell": {"a": 3.973, "b": 20.005, "c": 7.055}, "sites": [["Bi", "4a", 0, 0.1527, 0], ["In", "4a", 0, 0.3497, 0.0138], ["Se", "4a", 0, 0.0824, 0.3436], ["Se", "4a", 0, 0.2397, 0.6437], ["Se", "4a", 0, 0.4256, 0.3335]], "relaxed_in": "r²SCAN+rVV10", "starting_structure": "a calculated one from the Alexandria database"}, "ground_state": {"method": "r²SCAN+rVV10", "program": "our DFT code", "energy_above_hull_meV_per_atom": 24, "magnetic_order": "none"}, "notes_on_the_results": {"notes": ["Part of Bi 6p lies far down, among the s bands, which pull its lower mark down to −10.8 eV, and can pull its centre too, which comes out at −3.86 eV, so neither is given as a value.", "Part of In 5p lies far down, among the s bands, which pull its lower mark down to −13.2 eV, and can pull its centre too, which comes out at −5.56 eV, so neither is given as a value.", "The remaining notes are on the crystal's structure and ground state.", "Another structure of this formula, one built by analogy in space group P2_1/m, lies 22 meV per atom below the crystal."]}, "run_times": {"this_property": ["Our DFT code, r²SCAN+rVV10 single point with density of states (10 atoms, 196 k-points, 1,568-point k-mesh for the density of states): 83 s on 16 vCPUs (AMD EPYC)."]}}